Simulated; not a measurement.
{"formula": "Na5CrCl8", "space_group": "Cmmm", "property": "magnetic ordering temperature, exchange couplings and magnons", "method": {"name": "r²SCAN+U+rVV10 (U = 1 eV on Cr) fit to collinear orders' energies, with a classical Monte Carlo", "program": "The DFT code and UppASD 6.0.2", "known_error": "On oxides and fluorides with a U it was mostly too low, and came within a quarter of the measured ordering temperature for 7 of 9 in our first test but only 1 of 11 in a second, where it gave 0.1 to 2 times the measured one, and it was far too high for a ferromagnetic iodide."}, "notes": ["These values belong to the calculated collinear order, which may well not be the real one, and another order would have others.", "The couplings are from the energies of collinear orders, with the relaxed crystal held. 10 runs were made, in cells of up to 28 atoms. The k-meshes have 16 to 27 points.", "The model leaves out anisotropy, which can hold a collinear order against a small gain.", "The Curie–Weiss temperature is much rougher than an ordering temperature, and can have the wrong sign where couplings compete.", "A coupling's neighbours are the number of such pairs that an atom of its first site has, on average.", "With the same couplings, quantum spins S would have mean-field and Curie–Weiss temperatures (S + 1)/S times as large as these classical ones.", "With a U the couplings and magnons may still be too strong. Classical spins order too low, which can hide that in the temperature.", "The remaining notes are on the crystal's structure and ground state.", "In our tests on five chlorides and bromides, the gap in r²SCAN with a U was up to 1.5 eV too narrow.", "r²SCAN+U+rVV10 can choose the wrong magnetic order, or give one to a crystal that really has none."], "caution": "The crystal's structure or ground state is in some doubt; see the notes after the results.", "structure": {"cell": {"a": 7.763, "b": 10.914, "c": 7.816}, "sites": [["Na", "2a", 0, 0, 0], ["Na", "8m", 0.25, 0.25, 0.2427], ["Cr", "2d", 0, 0, 0.5], ["Cl", "4i", 0, 0.2505, 0], ["Cl", "4j", 0, 0.2187, 0.5], ["Cl", "8o", 0.2173, 0, 0.287]], "relaxed_in": "r²SCAN+U+rVV10 (U = 1 eV on Cr)", "starting_structure": "a calculated one, made by putting other elements into a structure from the Materials Project or the Crystallography Open Database and relaxing it with the learned potential PET-OMat"}, "values": {"curie_temperature_K": null, "mean_field_temperature_K": null, "curie_weiss_temperature_K": 0.084, "model_keeps_the_order": false, "magnon_bandwidth_meV": null, "mean_spins_with_what_they_induce_μB": {"Cr": 3.0}, "chief_couplings": [{"pair": "Cr–Cr", "distance_Å": 6.7, "neighbours": 4, "J_meV": 0.03}, {"pair": "Cr–Cr", "distance_Å": 7.76, "neighbours": 2, "J_meV": -0.02}, {"pair": "Cr–Cr", "distance_Å": 7.82, "neighbours": 2, "J_meV": -0.02}]}, "ground_state": {"method": "r²SCAN+U+rVV10", "program": "dft", "energy_above_hull_meV_per_atom": 12, "magnetic_order": "ferromagnetic", "kind_of_order_is_decided_in_this_method": false}, "notes_on_the_results": {"notes": ["They are fitted to E = −Σ J e·e over pairs of unit vectors, so a positive J favours parallel spins. There are 3 couplings, out to 7.8 Å, which take in those of longer bonds. The fit misses the energies by 0.00 meV per spin, where those energies span 0.16 meV per spin.", "All of one atom's couplings add up to: Cr +0.02 meV.", "Cooled in UppASD, the model ends in a spiral with a period of about 13 Å, 0.05 meV per spin below this order. That gain is 83.3% of the cooled state's energy. In that state the Cr–Cr pairs at 7.76 Å that are parallel in this order have a mean cosine of −0.35, and the Cr–Cr pairs at 7.82 Å that are parallel in this order have a mean cosine of −1.00.", "In a classical Monte Carlo (UppASD) the cooled state orders at 0.29 K, against 0.50 K in mean field. Since that state isn't the collinear order that was calculated, neither of its temperatures is given as a value.", "The remaining notes are on the crystal's structure and ground state.", "The magnetic order is undecided, since the lowest states are too close to rank with confidence."]}, "run_times": {"this_property": ["r²SCAN+U+rVV10 single point, 10 runs (28 atoms, spin-polarised): from 7 s (16 k-points) to 20 s (3×3×3 k-mesh) on 16 vCPUs, summing to 2.3 min.", "UppASD, classical Heisenberg Monte Carlo temperature scan with the model's ground state (1 spin and 4 couplings per cell, supercells of some thousands of spins): 13 s on 16 vCPUs (Intel Xeon).", "Together these used 41 vCPU-minutes."]}}